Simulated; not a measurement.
{"formula": "C14H14N2O5", "space_group": "P-1", "property": "spin–orbit splittings at the band edges", "method": {"name": "r²SCAN with spin–orbit coupling", "program": "dft", "known_error": "In our tests on 11 semiconductors with no atom heavier than tellurium, r²SCAN's split-off energies were typically 5% under the measured ones (in Carrier and Wei, arXiv:cond-mat/0403409), while its gaps are usually too narrow, and its spin splittings have had only one test against measurement (Sakano et al., arXiv:1205.3005)."}, "notes": ["The bands, and so the gap, were made self-consistent with spin–orbit coupling, with no atom moved.", "The crystal has an inversion, which with time reversal keeps every level twofold, so no band's spins are split.", "Coordinates of k are in the reciprocal axes of the conventional cell.", "The remaining notes are on the crystal's structure and ground state.", "In a crystal of molecules, the gap in r²SCAN+rVV10 was typically 35 to 45% narrower than by G₀W₀ in our tests."], "values": {"r²SCAN_gap_without_the_coupling_eV": 2.55, "r²SCAN_gap_with_the_coupling_eV": 2.55, "valence_top_at": "near k = (0.5, 0.5, 0.42)", "conduction_bottom_at": "zone-boundary point k = (0.5, 0, 0.5)", "valence_spin_splitting_meV": 0, "valence_spin_splitting_coefficient_α_eV_Å": 0, "conduction_spin_splitting_meV": 0, "conduction_spin_splitting_coefficient_α_eV_Å": 0}, "structure": {"cell": {"a": 4.748, "b": 7.853, "c": 17.495, "alpha": 80.12, "beta": 86.32, "gamma": 77.35}, "sites": [["C", "2i", 0.0012, 0.2283, 0.1738], ["C", "2i", 0.0097, 0.102, 0.2422], ["C", "2i", 0.0242, 0.3231, 0.4366], ["C", "2i", 0.0416, 0.7778, 0.4866], ["C", "2i", 0.0993, 0.4325, 0.6659], ["C", "2i", 0.1493, 0.4978, 0.2939], ["C", "2i", 0.1658, 0.5223, 0.5941], ["C", "2i", 0.2186, 0.2044, 0.1176], ["C", "2i", 0.2332, 0.9527, 0.2517], ["C", "2i", 0.2565, 0.5072, 0.8994], ["C", "2i", 0.2691, 0.2641, 0.3923], ["C", "2i", 0.3212, 0.9672, 0.93], ["C", "2i", 0.4437, 0.054, 0.1281], ["C", "2i", 0.4474, 0.9282, 0.1949], ["H", "2i", 0.0436, 0.8838, 0.0453], ["H", "2i", 0.0722, 0.4429, 0.9092], ["H", "2i", 0.1488, 0.0499, 0.6051], ["H", "2i", 0.2069, 0.5636, 0.2371], ["H", "2i", 0.2191, 0.2995, 0.065], ["H", "2i", 0.2381, 0.309, 0.6903], ["H", "2i", 0.237, 0.8589, 0.3052], ["H", "2i", 0.2787, 0.5715, 0.9488], ["H", "2i", 0.3559, 0.772, 0.7104], ["H", "2i", 0.3601, 0.4721, 0.5617], ["H", "2i", 0.3857, 0.1442, 0.5398], ["H", "2i", 0.3777, 0.1871, 0.7984], ["H", "2i", 0.4206, 0.1427, 0.4133], ["H", "2i", 0.4506, 0.4076, 0.8917], ["O", "2i", 0.121, 0.1123, 0.9144], ["O", "2i", 0.1896, 0.8778, 0.7008], ["O", "2i", 0.2275, 0.6325, 0.8295], ["O", "2i", 0.2941, 0.7663, 0.4615], ["O", "2i", 0.3101, 0.8553, 0.989], ["N", "2i", 0.1843, 0.1196, 0.5521], ["N", "2i", 0.3303, 0.3477, 0.3224]], "relaxed_in": "r²SCAN+rVV10", "starting_structure": "a measured one from the Crystallography Open Database"}, "ground_state": {"method": "r²SCAN+rVV10", "program": "dft", "energy_above_hull_meV_per_atom": 197, "magnetic_order": "none"}, "notes_on_the_results": {"notes": ["Without the coupling, neither edge is a threefold level that lies clear of the other bands, so no split-off energy is given.", "The remaining notes are on the crystal's structure and ground state.", "Its volume ends 6% smaller than in the measured structure from which it began. The calculation leaves out thermal and zero-point expansion."]}, "run_times": {"this_property": ["r²SCAN single point, 2 runs (70 atoms): 14 s (18 k-points) and 39 s (64 k-points) on 16 vCPUs (Intel Xeon).", "r²SCAN single point with band energies, 3 runs (70 atoms, 18 k-points): from 7 s (bands at 15 k-points) to 15 s (bands at 66 k-points) on 16 vCPUs (AMD EPYC), summing to 32 s.", "r²SCAN+SOC single point with band energies (70 atoms, 18 k-points, with a search for the band edges over many further k-points): 21 s on 16 vCPUs (AMD EPYC).", "Together these used 28 vCPU-minutes."]}}